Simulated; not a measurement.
{"formula": "InCr2Te4", "space_group": "Fd-3m", "property": "electric field gradients and quadrupole couplings", "method": {"name": "r²SCAN+rVV10", "program": "dft", "known_error": "In our tests on 74 crystals, none a known magnet or with a U, 83 quadrupole couplings lay typically 10% from the measured ones, but small ones can be far off, and in four salts with nearly degenerate d orbitals Fe's Mössbauer splittings were mostly 1.6 to 3 times too large."}, "notes": ["The gradients are for atoms at rest. Vzz is the tensor's principal value of largest size. A coupling is the size of eQVzz/h, for the isotope's tabulated quadrupole moment Q (Stone, IAEA, INDC(NDS)-0833, 2021).", "Spin–orbit coupling is left out, which can move the gradients at and beside In and Te. In our tests it moved some heavy elements' by next to nothing, and Bi's in Bi₂Se₃ by over half.", "The gradients are those of the magnetic state, whose order, uneven filling of the orbitals or slight distortion can give a site a gradient or an asymmetry that the structure's symmetry forbids. Where it makes a site's atoms differ, the largest is given. An NQR line leaves out the hyperfine field of that order, which would split it.", "The remaining notes are on the crystal's structure and ground state.", "r²SCAN+rVV10 can give a metal moments that are too large, or that the real one lacks, and can choose the wrong order."], "caution": "Some of these results are doubtful; see the notes after them.", "structure": {"origin_choice": 2, "cell": {"a": 11.738}, "sites": [["In", "8a", 0.125, 0.125, 0.125], ["Cr", "16d", 0.5, 0.5, 0.5], ["Te", "32e", 0.2641, 0.2641, 0.2641]], "relaxed_in": "r²SCAN+rVV10", "starting_structure": "a calculated one from the Alexandria database"}, "values": {"sites": {"In": {"Vzz_1e21_V_per_m2": 0.0}, "Cr": {"Vzz_1e21_V_per_m2": -0.77, "asymmetry": 0.0, "Vzz_axis": "along ⟨111⟩", "isotope": "53Cr", "quadrupole_coupling_size_MHz": 2.78, "highest_NQR_line_MHz": 1.39}, "Te": {"Vzz_1e21_V_per_m2": 24.5, "asymmetry": 0.0}}}, "ground_state": {"method": "r²SCAN+rVV10", "program": "dft", "energy_above_hull_meV_per_atom": 21, "magnetic_order": "ferromagnetic"}, "notes_on_the_results": {"notes": ["Among the atoms of Cr, Vzz lies along 4 different directions.", "By Löwdin's projections, Cr's d orbitals hold 4.84 electrons, and dxy + dx²−y² − (dxz + dyz)/2 − dz² is −0.01, with z along the axis of Vzz. These counts move charge from anions to cations, so they compare only between sites with like neighbours, and to about 0.03 electron. A positive imbalance makes Vzz more positive, but uneven p orbitals, which aren't counted, often outweigh it.", "At Te, a coarser mesh of k-points may change the gradient by up to a quarter, or by 0.04 × 10²¹ V/m² where it is small."]}, "run_times": {"this_property": ["r²SCAN+rVV10 single point with electric field gradients, 2 runs (14 atoms, spin-polarised): 34 s (6×6×6 k-mesh) and 58 s (8×8×8 k-mesh) on 16 vCPUs (Intel Xeon).", "r²SCAN+rVV10 single point (14 atoms, 6×6×6 k-mesh, spin-polarised): 18 s on 16 vCPUs (AMD EPYC).", "Together these used 29 vCPU-minutes."]}}